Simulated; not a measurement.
{"formula": "Li2LaYSe4", "space_group": "P2/m", "property": "band gap", "method": {"name": "HSE06, without phonons or spin–orbit coupling, but for the values that name the coupling", "program": "dft", "known_error": "In our tests on 150 semiconductors to which it gave 1 to 4 eV, HSE06 missed the measured gap by 0.3 eV on average, and was up to about 1 eV too narrow in ionic ones."}, "notes": ["In our tests on 16 gaps under 4 eV, HSE06 with the coupling was 0.2 eV narrower than measured on average, and it can be 1 eV narrower in an ionic crystal.", "Coordinates of k are in the reciprocal axes of the conventional cell."], "values": {"band_gap_eV": 2.38, "gap_type": "indirect, but nearly direct", "valence_top_at": "Γ", "conduction_bottom_at": "zone-boundary point k = (0.5, 0.5, −0.5)", "least_direct_gap_eV": 2.4, "least_direct_gap_at": "Γ", "band_gap_with_spin_orbit_eV": 2.3}, "structure": {"cell": {"a": 6.945, "b": 4.18, "c": 7.254, "beta": 110.38}, "sites": [["Li", "1a", 0, 0, 0], ["Li", "1f", 0, 0.5, 0.5], ["La", "1e", 0.5, 0.5, 0], ["Y", "1g", 0.5, 0, 0.5], ["Se", "2m", 0.2423, 0, 0.7355], ["Se", "2n", 0.2468, 0.5, 0.2593]], "relaxed_in": "r²SCAN", "starting_structure": "a calculated one from the Alexandria database"}, "ground_state": {"method": "r²SCAN", "program": "dft", "energy_above_hull_meV_per_atom": 26, "band_gap_eV": 2.04, "magnetic_order": "none"}, "notes_on_the_results": {"notes": ["The gap with spin–orbit coupling is HSE06's, less the 0.08 eV that the coupling takes from the gap in r²SCAN on this structure."]}, "run_times": {"this_property": ["HSE06 single point with band energies (8 atoms, 48 k-points, bands at 4 k-points): 23 s on 16 vCPUs (Intel Xeon).", "r²SCAN+SOC single point with band energies (8 atoms, 48 k-points, with a search for the band edges over many further k-points): 6 s on 16 vCPUs (AMD EPYC).", "Together these used 7.7 vCPU-minutes.", "Of these, the runs added for a study of the band edges with spin–orbit coupling (methods run: r²SCAN+SOC) used 96 vCPU-seconds.", "A calculation may also rest on runs that weren't added for it."]}}